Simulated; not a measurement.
{"formula": "Ni3Cu4Ge2", "space_group": "P-62m", "property": "relaxed structure and formation energy", "method": {"name": "r²SCAN", "program": "dft", "known_error": "On alloys and other crystals with few anions or none in our tests, it missed measured formation enthalpies by 0.05 eV per atom and volumes by 1.5% on average. Its competing phases and elements may have used any of our builds. Put on one zero, their energies agreed within 0.13 meV per atom in nine of ten, but about one magnetic run in fifty ended in another state."}, "notes": ["A learned potential took the relaxation's first steps, and DFT finished it. No distortion of lower symmetry was looked for, except any that an order of spins or orbitals brings, so the crystal may be unstable against one.", "The hull is built from a list of measured and predicted phases of these elements, in the same method. Most of those were relaxed by a learned potential and then loosely by DFT, which in a few left the potential's cell as it was.", "In our tests the cohesive energies of 22 transition metals missed by 0.4 eV per atom on average, and a compound carries its elements' errors in proportion.", "The states at the Fermi level are averaged over about 0.1 eV.", "A label such as Cu1 counts that element's sites, in the structure's order.", "The formation energy is relative to ferromagnetic fcc Ni, fcc Cu and diamond Ge.", "Our list of phases has no other structure of this formula, so none was compared."], "values": {"formation_energy_eV_per_atom": -0.048, "energy_above_hull_meV_per_atom": 102, "cohesive_energy_eV_per_atom": 4.19, "band_gap_eV": 0.0, "states_at_fermi_level_per_eV_per_atom": 0.36, "unenhanced_sommerfeld_coefficient_mJ_per_K2_per_mol_of_atoms": 0.84, "density_g_per_cm3": 9.04, "volume_Å3_per_atom": 11.74, "magnetic_order": "none", "dimensions_of_bonding": 3, "is_polar": false, "nearest_neighbours_Å": {"Cu–Cu": 2.39, "Cu–Ge": 2.41, "Ni–Ge": 2.51}, "neighbours": {"Ni": "4 Ge at 2.51 Å, 7 Cu (1 at 2.55, 2 at 2.61 and 4 at 2.67 Å) and 2 Ni at 2.64 Å", "Cu1": "8 Cu (6 at 2.39 and 2 at 2.64 Å) and 3 Ni at 2.55 Å", "Cu2": "4 Cu (2 at 2.39 and 2 at 2.64 Å), 2 Ge at 2.41 Å and 6 Ni (2 at 2.61 and 4 at 2.67 Å) [anticuboctahedron]", "Ge": "3 Cu at 2.41 Å, 6 Ni at 2.51 Å and 2 Ge at 2.64 Å"}, "lowest_mixture_of_other_formulas": [{"formula": "Ni3Ge2", "space_group": "Pnma", "share_of_atoms": 0.556, "formation_energy_eV_per_atom": -0.271, "structure_is_by_analogy": true}, {"formula": "Cu", "share_of_atoms": 0.444}], "energy_above_that_mixture_meV_per_atom": 102}, "structure": {"cell": {"a": 6.794, "c": 2.644}, "sites": [["Ni", "3f", 0.3751, 0, 0], ["Cu", "1a", 0, 0, 0], ["Cu", "3g", 0.7061, 0, 0.5], ["Ge", "2d", "1/3", "2/3", 0.5]], "relaxed_in": "r²SCAN", "before_relaxation": {"source": "a calculated one from the Alexandria database", "space_group": "P-62m", "cell": {"a": 6.891, "c": 2.668}, "sites": [["Ni", "3f", 0.3748, 0, 0], ["Cu", "1a", 0, 0, 0], ["Cu", "3g", 0.7051, 0, 0.5], ["Ge", "2d", "1/3", "2/3", 0.5]]}}, "notes_on_the_results": {"notes": ["No lower state came from starting with parallel or opposed spins."]}, "run_times": {"relaxation_and_ground_state": ["The learned potential PET-OMat, first guess at the structure, which DFT may not use (9 atoms): 11 s on 4 vCPUs (AMD EPYC).", "r²SCAN single point, 11 runs: from 13 s (9 atoms, 378 k-points, light settings) to 63 s (9 atoms, 1,216 k-points) on 4 vCPUs (Intel Xeon), summing to 5.8 min.", "r²SCAN single point, 3 runs (18 atoms, spin-polarised, light settings): from 16 s (234 k-points) to 73 s (324 k-points) on 16 vCPUs, summing to 1.9 min.", "r²SCAN relaxation (9 atoms, 504 k-points, 6 steps): 73 s on 4 vCPUs (Intel Xeon).", "r²SCAN single point with band energies (9 atoms, 540 k-points, bands at 200 k-points): 92 s on 4 vCPUs (Intel Xeon).", "Together these used 66 vCPU-minutes."]}}